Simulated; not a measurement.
{"formula": "C10H16N2O8", "space_group": "P-1", "property": "lattice thermal conductivity", "of": {"temperature_K": 300}, "method": {"name": "the phonons' Boltzmann equation with three-phonon, four-phonon and isotope scattering, and wave-like tunnelling between branches, on forces from r²SCAN+rVV10", "program": "The DFT code, phono3py 4.13 and FourPhonon 1.3, with our own scripts for the force constants", "known_error": "In our tests near 300 K, some in PBEsol, crystals that were too anharmonic for this method or had imaginary modes came out at 0.3 to 4 times the measured value."}, "notes": ["An element's sites are numbered in the order in which the structure lists them.", "Wavevectors q are in the reciprocal axes of the conventional cell.", "The remaining notes are on the crystal's structure and ground state.", "In a crystal of molecules, the gap in r²SCAN+rVV10 was typically 35 to 45% narrower than by G₀W₀ in our tests."], "caution": "Some of these results are doubtful; see the notes after them.", "structure": {"cell": {"a": 5.734, "b": 6.216, "c": 8.76, "alpha": 91.97, "beta": 96.36, "gamma": 105.37}, "sites": [["C", "2i", 0.0323, 0.2576, 0.3248], ["C", "2i", 0.1521, 0.2966, 0.7012], ["C", "2i", 0.2585, 0.2609, 0.4256], ["C", "2i", 0.3082, 0.2754, 0.5793], ["C", "2i", 0.4184, 0.9796, 0.0634], ["H", "2i", 0.1414, 0.7658, 0.4953], ["H", "2i", 0.196, 0.7105, 0.1557], ["H", "2i", 0.2018, 0.6731, 0.9651], ["H", "2i", 0.2725, 0.0618, 0.0447], ["H", "2i", 0.4067, 0.2573, 0.3594], ["H", "2i", 0.4432, 0.6574, 0.0935], ["H", "2i", 0.4942, 0.2821, 0.6249], ["H", "2i", 0.4758, 0.9593, 0.8249], ["O", "2i", 0.0395, 0.2712, 0.1858], ["O", "2i", 0.0792, 0.7488, 0.3343], ["O", "2i", 0.1719, 0.7618, 0.6156], ["O", "2i", 0.2549, 0.3575, 0.8346], ["N", "2i", 0.3067, 0.7362, 0.0682]], "relaxed_in": "r²SCAN+rVV10", "starting_structure": "a measured one from the Crystallography Open Database"}, "values": {"conductivity_W_per_m_K": null}, "ground_state": {"method": "r²SCAN+rVV10", "program": "dft", "energy_above_hull_meV_per_atom": 161, "magnetic_order": "none"}, "notes_on_the_results": {"notes": ["The conductivity isn't settled, since the calculation gives its phonons a mean width of 37.3% of their frequencies, counting none as over 100%, which is too wide for the method, whose limit is 8%. That width may be the method's error, since the crystal has stiff bonds, with phonons up to 3303 cm⁻¹, and where such bonds swing, as in a molecular ion, this method can overstate four-phonon scattering. Without four-phonon scattering, whose calculated rates are unsure once they are so high, the mean width would be 6.3%. The fitted force constants give no imaginary phonon.", "Much of the heat would pass by tunnelling between modes, which this method overestimates in a crystal of weakly bound layers, chains or molecules. The solution itself came to 1.74 W/(m K), as a mean over directions. That and the figures below may be far off, and count as no values. In our tests, crystals that were too anharmonic mostly came out at 0.4 to 0.9 times their measured conductivities, but CuI at 4 times. The force constants were fitted to the forces in 142 randomly displaced supercells, with Born charges found by perturbation theory with r²SCAN.", "By direction, the solution came to 2.13 W/(m K) along a, 0.87 along b and 2.29 along c, and its principal values are 0.69, 1.89 and 2.65. The lowest lies 9° from the normal to a and c. The lowest isn't settled, since much of it is tunnelling between modes, which this method overestimates across weakly bound layers or chains. The middle principal value, 1.89, may be too high, since 93% of it is tunnelling between modes, which this method overestimates across weakly bound chains or molecules.", "The heat capacity is 1.88 MJ/(m³ K). In displacements as large as classical thermal motion's, the cubic forces are 14% of the harmonic ones. The strongest bonds set that figure, which says little of a loosely held atom. Over all the modes, most of which carry little heat, the phonons' widths are on average 37.3% of their frequencies, and would be 6.3% without four-phonon scattering. Four-phonon collisions make 53% of the scattering of those that carry the heat.", "Half of the heat is carried by phonons below 41 cm⁻¹, and nine tenths below 109, in a spectrum that reaches 3303 and whose widest gap runs from 2288 to 3053. Half is carried by free paths of over 1.6 nm, in modes that hold 0.76% of the heat capacity. Half is carried by phonons that are faster than 2.2 km/s, and half by those that live longer than 0.72 ps. These medians follow whichever modes still carry the heat, so more scattering can raise them.", "By frequency, in steps of 50 cm⁻¹ from zero, the shares of the heat are 66, 22, 4, 2, 1 and 1%, with 5% above 300. By branch, counted from the lowest at each wavevector, the first 6 carry 21, 37, 15, 5, 3 and 3%, and the other 102 together 17%.", "These are the 8 modes with the largest shares of the heat on this mesh of 175 wavevectors, each with its number of equivalent wavevectors, its frequency, speed and lifetime, and their joint share: branch 2 at q = (0, 0, 1/5), ×2, 19 cm⁻¹, 2.9 km/s, 4.0 ps, 6.4%; branch 2 at q = (0, 1/5, 0), ×2, 23 cm⁻¹, 2.2 km/s, 3.4 ps, 4.6%; branch 2 at q = (1/7, 0, 0), ×2, 24 cm⁻¹, 2.6 km/s, 2.8 ps, 4.0%; branch 1 at q = (0, 0, 1/5), ×2, 14 cm⁻¹, 1.9 km/s, 5.2 ps, 3.6%; branch 3 at q = (0, 1/5, 0), ×2, 42 cm⁻¹, 3.1 km/s, 1.3 ps, 3.6%; branch 3 at q = (0, 0, 1/5), ×2, 42 cm⁻¹, 3.9 km/s, 1.2 ps, 3.5%; branch 3 at q = (1/7, 0, 0), ×2, 38 cm⁻¹, 4.1 km/s, 0.69 ps, 2.5%; branch 2 at q = (1/7, 0, −1/5), ×2, 28 cm⁻¹, 2.7 km/s, 1.4 ps, 2.0%. The modes nearest Γ also stand for the longer waves that the mesh misses, so their shares, and those of the lowest frequencies, depend on the mesh. The four-phonon rates are sampled at random, so the lifetime and share of a mode that is scattered mostly that way can be far off.", "It would be 16% higher without four-phonon scattering, the same with one isotope of each element, and the same by relaxation times, which treat every collision as resisting the flow. Tunnelling between modes gives 93% of it, or 1.6 W/(m K), which is left out of the shares of the heat above. In grains of 100 nm, whose walls scatter every phonon, it is 1.74 W/(m K), or 100% as much. That includes 1.6 W/(m K) of tunnelling, which was calculated again with the walls' scattering added to the modes' widths. Of the heat in those grains, tunnelling aside, half is carried below 41 cm⁻¹ and nine tenths below 111, and the lowest three branches carry 72%. Tunnelling isn't calculated again for the mean values without four-phonon scattering and with one isotope of each element, but is held at 1.6 W/(m K).", "By the fitted force constants, the lowest optical mode at Γ is 43 cm⁻¹, with 50% of its kinetic energy on O (17% on O2 and 13% on O4), 31% on C and 12% on N; and the lowest mode of the waves that double the cell, at q = (0, 1/2, 0), is 18 cm⁻¹, moving the atoms mostly along a, with 47% of its kinetic energy on O (16% on O2 and 12% on O3), 36% on C and 10% on N. Under 40 cm⁻¹ the fit can be off by tens of cm⁻¹, and can hide a weak instability. A mode can be low because its atoms are heavy, so these shares needn't show which atom is held most loosely.", "At 300 K its phonons are strongly damped. Heat then also shifts their frequencies, which is left out, and can change the value by a third or more. The widths and the four-phonon share may be too high, and the conductivity too low, since the crystal has stiff bonds, with phonons up to 3303 cm⁻¹, and where such bonds swing, as in a molecular ion, this method can overstate four-phonon scattering. Hydrogen's zero-point motion is large, and its effect on the force constants is left out. In our test, r²SCAN gave LiH 1.5 times its measured conductivity, and NaH 3 times a pressed pellet's.", "In its harmonic spectrum, by frozen waves, a mode at Γ or on the zone's boundary is too soft, beside the calculation's noise, to be sure of its frequency or that it's real.", "The remaining notes are on the crystal's structure and ground state.", "Its volume ends 5% smaller than in the measured structure from which it began. The calculation leaves out thermal and zero-point expansion."]}, "run_times": {"this_property": ["Drawing of randomly displaced supercells: 9 s on 4 vCPUs (AMD EPYC).", "r²SCAN+rVV10 single point, 146 runs: from 5 s (108 atoms, 4 k-points) to 46 s (180 atoms, 6 k-points) on 16 vCPUs (Intel Xeon), summing to 35 min.", "r²SCAN DFPT permittivity and Born charges with their ground state (36 atoms, 40 k-points, further k-points of its own for the field's response): 23 s on 16 vCPUs (Intel Xeon).", "phono3py and FourPhonon, phonon Boltzmann transport with three-phonon scattering and randomly sampled four-phonon processes, after a fit of force constants to given forces (36 atoms, 175 three-phonon q-points): 34 min on 32 vCPUs (AMD EPYC).", "Together these used 27 vCPU-hours."]}}